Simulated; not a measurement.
{"step": "SiH4* → SiH3* + H*", "covered_by": "(Cp)*, 3 in the cell, or 1.9 a nm²", "abbreviations": {"Cp": "cyclopentadienyl, C5H5"}, "face": "NiSi(111)", "about": "Part of a network of reactions for the thermal atomic layer deposition of NiSi on itself. The slab was cut from the crystal at rev-vdW-DF2's lattice (a = 5.156, b = 3.364, c = 5.600 Å), and is 8.2 Å thick, with its lowest 57% of atoms held and Ni and Si outermost. In rev-vdW-DF2 it had the lowest surface energy, by only 1 to 3%, of 39 endings of 9 low-index faces that aren't polar, each in its smallest cell, at chemical potentials midway between those of the film's equilibria with its two neighbouring solids. In rev-vdW-DF2's tests of this slab with Cl, CO and an adatom, a finer k-mesh than the energies' moved an energy of adsorption by up to 0.01 eV (0.8%), a wider cell (where the site was the same) by 0.009 eV (0.7%), and more held layers by 0.03 eV (2.3%), where the percentages are of those energies' mean size.", "method": "Plane-wave PAW DFT in our DFT code. rev-vdW-DF2 made the structures and vibrations, from starts that learned potentials proposed, and r²SCAN+rVV10, optB88-vdW and RPBE are single points on those structures. optB88-vdW is close kin to rev-vdW-DF2, so their agreement shows little. RPBE has no dispersion, so it binds large fragments too weakly, to the slab and to each other. A star marks what is adsorbed. Energies are electronic, with no zero-point energy unless they say so. PET-MAD ran with D3 dispersion. The slab is Ni56Si64, with its lowest 68 atoms held, in a cell of 1.54 nm² by 25 Å, with a dipole correction. Its k-mesh is 2×2 shifted for structures and 3×3 shifted for energies, which are extrapolated from a Gaussian smearing of 0.2 eV. Each energy had a search for lower electronic states. rev-vdW-DF2's also tested for a magnet, and the other methods have spin only where it found one. In a bond or a structure the slab's atoms are marked (s) and the layer's (l), and z is from the slab's highest atom under the layer alone. Atoms count as bonded within 1.22 times the sum of their covalent radii plus 0.1 Å, and hollows of different stacking aren't told apart. Wavenumbers are with the slab held still, so by the reduced mass the stretch of a bond to one of its atoms is too low, by up to about half where that atom is much the lighter. The layer is held still too, so the stretch of a heavy atom's bond to one of its light atoms can be several times too low. The layer's copies are spectators, and whatever the equation names is added to them. Every structure has that same count, which stay whole on the slab but are arranged anew, and its energy is taken against the layer alone, as its own search arranged it, which needn't be the lowest way. What is added can squeeze the spectators into the rest of a small cell, which can cost more than on a wide face at this coverage. Only a metal atom that is added, bare or in a complex, may bond to spectators, and not if one of its ligands is their like. Any other bond to one counts as another species, and so as another step. Whether such a layer would form, or last at a process's temperature, isn't tested here. Each reactant and product is at its lowest found, in a cell of its own with the whole layer. But SiH4* was sought by landing the free molecule, so a lower form may lie behind a barrier. A path may pass through such a form, and the values still count from the given one.", "the_layer_alone_in_rev-vdW-DF2": {"copies_by_their_bonds": {"C to 1 Si (×3)": 3}}, "search": "The learned potential PET-MAD began 18 scans and 40 guesses with the bonds half made, tried tops in 192 further arrangements of the spectators, and refined the lowest. DFT tried 2 of its lowest paths, and a lower one may exist. Moves between sites, of the spectators too, are taken to be faster than the step.", "known_errors": ["Against 15 barriers of small molecules on Ru, Rh, Ir and NiAl, derived from measurements (three are those of functionals that match molecular beams, one of them RPBE), the mean absolute error was 0.41 eV (46% of the mean size) in rev-vdW-DF2, 0.50 (55%) in r²SCAN+rVV10, 0.35 (39%) in optB88-vdW and 0.16 (18%) in RPBE. On average rev-vdW-DF2 put the 7 from the gas 0.56 eV (77%) too low, the 5 splittings on the surface 0.29 eV (31%) too low and the 3 recombinations 0.28 eV (22%) too high. In rev-vdW-DF2, 29 differences between them of over 0.2 eV (0.87 on average) were 58% off, and 86% had the right sign. So rev-vdW-DF2 missed our pass mark (0.2 eV and 25%, with differences under 50% off and 85% right in sign). RPBE met it. Trends between faces are barely tested. No measured case had a halogen, a precursor or a large ligand, or was on Mo or a silicide.", "That check is of clean faces. Among spectators only two values were checked, water's binding among O on Ru and CO's barrier to burning among O on Rh (with 0.44 of a layer, against the measured 0.5), and the mean absolute error was 0.18 eV (20% of the mean size) in rev-vdW-DF2, 0.33 (37%) in r²SCAN+rVV10, 0.18 (21%) in optB88-vdW and 0.27 (30%) in RPBE. These are too few for a pass.", "A lower arrangement may exist. A fragment that is no step's reactant has seldom had such a start.", "Of 161 random states and tops on covered faces, a search twice as long from another seed found one lower by over 0.1 eV for 29 (18%), by 1.12 eV at most, and only a higher one for 25. It found one for 1 of the 2 that had none.", "In 14 random cases with no spin in the narrower cells, VASP's r²SCAN+rVV10 gave the saddles' heights over their two ends within 0.008 eV of this program's on average (1.0% of their mean size), and 0.04 eV at worst."], "outcome": "The top is a saddle that was converged on DFT's forces, with a negative curvature along its mode. DFT relaxations from its two sides gave the structures before and after it. Those could stop at 0.05 eV/Å, so either may be a shelf and no true minimum.", "top_above_the_reactants_eV": {"covered": {"rev-vdW-DF2": 0.02, "r²SCAN+rVV10": -0.24, "optB88-vdW": 0.17, "RPBE": 0.15, "range": "0.41 eV, 283% of their mean size (0.41 eV without RPBE)"}, "clean": {"rev-vdW-DF2": 0.2, "r²SCAN+rVV10": 0.15, "optB88-vdW": 0.25, "RPBE": 0.25}}, "top_above_the_free_molecule_eV": {"covered": {"rev-vdW-DF2": -0.24, "r²SCAN+rVV10": -0.48, "optB88-vdW": -0.22, "RPBE": 0.2, "range": "0.68 eV, 239% of their mean size (0.26 eV without RPBE)", "signs": "differ, but only by RPBE's"}, "clean": {"rev-vdW-DF2": -0.07, "r²SCAN+rVV10": -0.13, "optB88-vdW": -0.06, "RPBE": 0.38}}, "top_above_the_products_eV": {"covered": {"rev-vdW-DF2": 1.24, "r²SCAN+rVV10": 1.2, "optB88-vdW": 1.42, "RPBE": 1.34, "range": "0.22 eV, 17% of their mean size (0.22 eV without RPBE)"}, "clean": {"rev-vdW-DF2": 1.41, "r²SCAN+rVV10": 1.59, "optB88-vdW": 1.44, "RPBE": 1.44}}, "reaction_energy_eV": {"covered": {"rev-vdW-DF2": -1.22, "r²SCAN+rVV10": -1.44, "optB88-vdW": -1.24, "RPBE": -1.19, "range": "0.25 eV, 20% of their mean size (0.22 eV without RPBE)", "signs": "agree"}, "clean": {"rev-vdW-DF2": -1.21, "r²SCAN+rVV10": -1.43, "optB88-vdW": -1.19, "RPBE": -1.19}}, "rise_of_the_top_from_the_clean_face_eV": {"rev-vdW-DF2": -0.17, "r²SCAN+rVV10": -0.35, "optB88-vdW": -0.16, "RPBE": -0.18, "range": "0.19 eV, 88% of their mean size (0.19 eV without RPBE)", "signs": "agree"}, "rates": {"about": "By transition-state theory, at kT/h over the highest in free energy of the top and the two sides, with no tunnelling, diffusion or count of equivalent paths. Where two fragments meet, a constant is per site, and is to be multiplied by both coverages. The adsorbate's atoms vibrate harmonically on a rigid slab, with imaginary modes and those under 50 cm⁻¹ raised to that, which understates the entropy of what is loosely bound. They leave out the layer's own vibrations and the entropy of its arrangements.", "°C": [200, 300, 400], "forward": {"rev-vdW-DF2_zero_point_change_to_the_top_eV": -0.05, "rev-vdW-DF2_prefactor_over_the_top_at_300_°C_per_s": "2.0e+10", "log10_rate_constant_per_s": {"rev-vdW-DF2": [10.6, 10.5, 10.4], "r²SCAN+rVV10": [13.0, 12.8, 12.4], "optB88-vdW": [9.0, 9.2, 9.3], "RPBE": [9.2, 9.4, 9.5], "range": [4.0, 3.6, 3.1], "range_without_RPBE": [4.0, 3.6, 3.1]}}, "backward": {"rev-vdW-DF2_zero_point_change_to_the_top_eV": -0.04, "rev-vdW-DF2_prefactor_over_the_top_at_300_°C_per_s": "5.1e+11", "log10_rate_constant_per_s": {"rev-vdW-DF2": [-1.1, 1.1, 2.7], "r²SCAN+rVV10": [-1.0, 1.5, 3.0], "optB88-vdW": [-2.9, -0.4, 1.4], "RPBE": [-2.1, 0.3, 2.0], "range": [1.9, 1.9, 1.6], "range_without_RPBE": [1.9, 1.9, 1.6]}}, "from_the_gas": {"about": "Of an ideal gas that is trapped at every collision, and then either leaves or takes this step, on 15 sites a nm². It assumes a free way to where the path begins, which may be a ready hole in the layer, so the real chance may be orders of magnitude lower.", "collisions_per_site_and_s_at_10_Pa": [14000.0, 13000.0, 12000.0], "log10_chance_per_collision_if_the_way_in_is_free": {"rev-vdW-DF2": [-0.7, -1.1, -1.3], "r²SCAN+rVV10": [0.0, 0.0, -0.1], "optB88-vdW": [-0.9, -1.3, -1.5], "RPBE": [-5.4, -4.9, -4.6], "range": [5.4, 4.9, 4.5], "range_without_RPBE": [0.9, 1.3, 1.4]}}}, "in_rev-vdW-DF2": {"apart": {"SiH4*": "it lies clear of the slab", "H*": "H to 1 Si", "SiH3*": "Si to 1 Si"}, "along_the_path": {"before": {"eV_against_the_top_on_the_structures_mesh": -0.02, "parting_Si1–H4_Å": 1.72, "bonded": "Si to 2 Ni and 1 Si; H to 1 Ni (×2)"}, "top": {"eV_against_the_top_on_the_structures_mesh": 0.0, "parting_Si1–H4_Å": 1.94, "bonded": "Si to 2 Ni and 1 Si; H to 1 Ni (×2)"}, "after": {"eV_against_the_top_on_the_structures_mesh": -0.86, "parting_Si1–H4_Å": 3.56, "bonded": "Si to 2 Ni and 1 Si; H to 1 Ni; H to 1 Si"}}, "at_the_top": {"bonds_to_the_slab_Å": {"Si1–Ni(s)": [2.28, 2.4], "Si1–Si(s)": [2.69], "H3–Ni(s)": [1.63], "H4–Ni(s)": [1.57]}, "own_bonds_Å": {"Si1–H2": 1.5, "Si1–H3": 1.64, "Si1–H5": 1.5}, "bader_charge_e": -0.1, "bader_charges_e": {"Si1": 1.96, "H2": -0.63, "H3": -0.52, "H4": -0.26, "H5": -0.65}, "work_function_eV": {"the_layer_alone": 3.72, "with_it": 4.0}, "wavenumbers_cm-1": "420i 186 194 296 383 512 548 643 695 950 1284 1455 1566 2079 2107", "to_the_nearest_spectators_Å": ["Si1–H(l) 2.77", "Si1–H(l) 3.44", "H3–H(l) 4.68"], "structure_Å": "Si1 0.00 0.00 1.68; H2 0.63 -0.68 2.86; H3 -1.11 -1.16 1.32; H4 1.62 0.99 1.27; H5 -0.82 1.10 2.31; Ni(s) -1.03 -0.90 -0.29; Si(s) -0.69 1.56 -0.39; Ni(s) 1.32 0.37 -0.14; H(l) 1.76 -2.06 2.27; H(l) -3.36 0.45 2.25; H(l) -2.11 -5.62 2.30"}}, "notes": ["Some of the clean face's values are from a cell of another width.", "On the clean face, the saddle's mode hardly changes the reacting Si–H distance, so it's mainly another motion, such as a turn, a slide or an approach to the slab.", "The two faces' tops are bound in unlike ways, so their difference includes a change of path.", "Where a top lies below the reactants or the products, the barrier is only the rise to the higher of those."], "doubts": ["The barrier to getting through the layer from the gas has no estimate here, and may be what limits this step."], "notes_on_the_results": {"doubts": ["The top, with the layer, moves an atom of the slab by about 1.19 Å, so it doesn't simply lie on the face as that was cut."]}, "run_times": ["a search for a fragment's layers with the learned potential PET-MAD (200 atoms): 3,803 s on 16 vCPUs (AMD EPYC).", "anneals by molecular dynamics, and relaxations with a learned potential, and not DFT (150 atoms): 98 s on one shared H100.", "relaxations with a learned potential, and not DFT (150 atoms): 2 s on one shared H100.", "rev-vdW-DF2 relaxation of a slab in our DFT code, 5 runs (150 atoms): 101 to 214 s each on 16 vCPUs (AMD EPYC).", "rev-vdW-DF2 single point on a slab in our DFT code, with a search for lower electronic states, 4 runs (150 to 155 atoms): 44 to 1,449 s each on 16 vCPUs (AMD EPYC, Intel Xeon).", "a search for a fragment's poses with the learned potential PET-MAD (125 atoms): 537 s on 16 vCPUs (Intel Xeon).", "a search for a step's saddles with the learned potential PET-MAD, 2 runs (125 to 155 atoms): 1,744 to 4,410 s each on 16 vCPUs (Intel Xeon).", "a search for a fragment's poses among spectators with the learned potential PET-MAD (155 atoms): 1,165 s on 16 vCPUs (Intel Xeon).", "rev-vdW-DF2 search for a saddle and its ends in our DFT code, with the learned potential PET-MAD choosing the steps (155 atoms): 1,086 s on 16 vCPUs (AMD EPYC).", "r²SCAN+rVV10 single point on a slab in our DFT code, with a search for lower electronic states, 2 runs (150 to 155 atoms): 278 to 546 s each on 16 vCPUs (AMD EPYC, Intel Xeon).", "optB88-vdW single point on a slab in our DFT code, with a search for lower electronic states, 2 runs (150 to 155 atoms): 90 to 192 s each on 16 vCPUs (AMD EPYC, Intel Xeon).", "RPBE single point on a slab in our DFT code, with a search for lower electronic states, 2 runs (150 to 155 atoms): 77 to 289 s each on 16 vCPUs (AMD EPYC, Intel Xeon).", "rev-vdW-DF2 force constants of an adsorbate by finite differences in our DFT code (155 atoms): 1,228 s on 16 vCPUs (AMD EPYC)."]}